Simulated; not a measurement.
{"formula": "TaNb2Te4S2", "space_group": "P3m1", "property": "magnetic moments under pressure", "method": {"name": "r²SCAN+rVV10, from cells of slightly less and more volume with the shape and atoms relaxed, at 0 K", "program": "dft", "known_error": "In our tests of r²SCAN on three strongly magnetic metals, the net moment's fall with pressure was within 12% of the measured one in two of them, but three times too small in YFe₂, and in 29 crystals whose d ln m/d ln V was 1 or more, another meta-GGA found no magnetic order in half, and typically differed by a factor of two in the rest."}, "notes": ["Its molecules, chains or layers are only weakly bound to one another, so the modulus, and any slope per GPa, is rough.", "The values leave out spin–orbit coupling.", "The remaining notes are on the crystal's structure and ground state.", "r²SCAN+rVV10 can give a metal moments that are too large, or that the real one lacks, and can choose the wrong order."], "caution": "Some of these results are doubtful; see the notes after them.", "structure": {"cell": {"a": 3.538, "c": 21.027}, "sites": [["Ta", "1a", 0, 0, 0], ["Nb", "1a", 0, 0, 0.342], ["Nb", "1b", "1/3", "2/3", 0.6849], ["Te", "1a", 0, 0, 0.5951], ["Te", "1a", 0, 0, 0.7748], ["Te", "1b", "1/3", "2/3", 0.2521], ["Te", "1b", "1/3", "2/3", 0.4318], ["S", "1b", "1/3", "2/3", 0.0709], ["S", "1b", "1/3", "2/3", 0.9287]], "relaxed_in": "r²SCAN+rVV10", "starting_structure": "a calculated one from the Alexandria database"}, "values": {"log_moment_slope_with_log_volume": 1.51, "hydrostatic_bulk_modulus_GPa": 27.9}, "ground_state": {"method": "r²SCAN+rVV10", "program": "dft", "energy_above_hull_meV_per_atom": 108, "magnetic_order": "ferrimagnetic", "kind_of_order_is_decided_in_this_method": false}, "notes_on_the_results": {"notes": ["With 2% less and more volume (steps of 0.02 in ln V), and the shape and atoms relaxed, in the same magnetic order, the pressure changes by +0.62 and −0.50 GPa, which is a bulk modulus of 27.9 GPa. Each 1% of volume changes a by 0.17% and c by 0.66%.", "The integral of the spin density's size, which is 0.27 μB per atom, changes by −2.83% when squeezed and by +3.20% when stretched, so d ln m/d ln V is 1.51. The net moment changes by −0.013 and −0.009 μB per formula unit.", "Its elastic constants didn't settle whether the structure is mechanically stable, and these results are for it with its symmetry kept.", "The remaining notes are on the crystal's structure and ground state.", "The magnetic order is undecided, since the lowest states are too close to rank with confidence."]}, "run_times": {"this_property": ["r²SCAN+rVV10 relaxation in a fixed cell, 7 runs (9 atoms, 450 k-points, spin-polarised): from 22 s (3 steps) to 1.7 min (4 steps) on 16 vCPUs, summing to 6.2 min."]}}